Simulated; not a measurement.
{"property": "capture of carriers at a defect's level", "host": "α-quartz SiO₂", "formula": "SiO2", "space_group": "P3_221", "defect": "C on a site of O next to Ga on a site of Si", "symbol": "C_O–Ga_Si", "level": "(0/-1)", "method": "Every value is calculated by DFT, and not measured, in our plane-wave PAW DFT code. Each is under its method's name: the screened hybrid HSE06; DD-r²SCAN, which is r²SCAN with a share of 1/ε∞ = 0.417 of unscreened exact exchange; the middle-range hybrid HISS; or plain r²SCAN, whose gap is too narrow. The cell has 144 sites, on r²SCAN's lattice, with one mean-value k-point and smooth cutoffs centred on 510 eV (HSE06 and HISS) and 540 eV (DD-r²SCAN and r²SCAN). Each charge's start came from a search of many sites, shapes and spins in r²SCAN and HSE06, on an earlier build. HSE06 relaxed those starts. To find two states that a downhill path joins, one charge's structure is then given the other charge and relaxed. Each method relaxed both states at those spins, and followed each along the line through the minima, with closed shells kept unpolarised. Lower electronic states were searched for at both minima's structures, and not at the other points. The points take a looser SCF tolerance than the default, which moved a test's energy by under 0.2 meV. Where the carrier leaves its orbital on the defect, the difference of the two curves is extended as a straight line. Levels have Kumagai and Oba's correction (Phys. Rev. B 89, 195205), and count from that method's own band edges. The ions beyond the cell are added, as a second vibration that a point charge displaces, to the relaxation energies, Huang–Rhys factors, light, barriers and cross-sections. Cross-sections follow Alkauskas, Yan and Van de Walle (Phys. Rev. B 90, 075202), on each method's anharmonic curves. All take HSE06's electron–phonon coupling with the bands within 26 meV of the edge, uncorrected for the cell's charge, and a point charge's Sommerfeld factor at HSE06's harmonic mean mass. That analysis is by our own code. There is no spin–orbit coupling, dispersion term, vibrational entropy or narrowing of the gap by vibrations.", "lab_check": {"result": "This kind missed most of the marks that were set before it was compared with measurements. Only its levels passed. The figures are HSE06's, mostly for Si, Ge and GaN, and no gate oxide or silicon nitride was checked.", "levels": "Passed in HSE06 and DD-r²SCAN, and missed in the other two. 55 of 57 were found, and missed by 0.13 eV on average (10% of the gap), and by up to 0.67. DD-r²SCAN's missed by 0.13, HISS's by 0.18 and r²SCAN's by 0.28. Differences within a host missed by 0.14 eV, which is 90% of their mean size, though those over 0.2 eV had the right sign in 93% of pairs. The only three in oxides (Ga₂O₃ and ZnO) were all about 0.4 eV too shallow (34 to 71% of their depth). HSE06's gaps of GaN and AlN are 8% too narrow, and the other hybrids' 5 to 16% too wide. Oxides' gaps may be further off.", "relaxation_energies": "Missed. 20 were too large by 0.17 eV on average (53% of the measured mean), as an offset and not a factor, and the other hybrids' were larger still. In GaN about 0.07 eV of that comes from how the measured ones are defined. Changes within a host were good to 28%, and those over 0.1 eV had the right sign in 96% of pairs. Ten phonon energies were 37% too low, largely as they leave out the ions beyond the cell.", "light": "Missed. All 16 energies were too low, by 0.45 eV on average (17%; DD-r²SCAN's missed by 12% and HISS's by 11%) and by up to 1.3 in ZnO, though changes over 0.2 eV within a host all had the right sign. Ten widths in GaN were within 11% on average, but their order was unreliable.", "cross_sections": "Missed badly. 30 of 44 got a value. The 16 that release under three times their relaxation energy were off by a median factor of 10, and by up to 10⁵. The other 14 were off by a median factor of about 6,000, and by up to 10¹⁰ or more, nearly all too low, as were all 7 at attractive centres.", "barriers": "Missed. The cross-sections' own had a value for only 11, which missed by 0.02 eV on average, or as much as their size. Of the 16 classical barriers on the curves, 8 were under 0.1 eV, and the rest were 0.12 to 2.3 eV. So a high barrier or a small cross-section here doesn't show that the real capture is slow."}, "known_error": "A random sample, of 69 levels of 25 defects, was repeated in HSE06 in a cell about twice as large, at one k-point. In gaps over 2 eV the levels moved by 0.3% of the gap on average, the relaxation energies by 1.5% of their mean and the barriers by 5% of theirs. In narrower gaps those were 1.3%, 7% and 27%, the last mostly in a few cases. Cross-sections typically moved under twofold, but at worst by over 10⁵ (in Ge). By the later, fuller set of those repeats, about one in nine distances between the minima, and one in seven Huang–Rhys factors, moved by 10% or more. Searching 26 crossings in all coordinates changed their barriers by about 20% of their mean, and lowered 5 by over 0.1 eV. In a small cell, VASP's HSE06 repeated 172 sums of the two relaxation energies to 0.3% of their mean in the wider gaps, and to 0.5% in the narrower. In one more it ended in another electronic state, and was 55% higher. A barrier that rests on an extended curve is rough. Searching 61 defects again, with three times the random moves, found a lower state at 7 of their 183 stable charges (4%).", "definitions": "Q is the mass-weighted distance along the straight line from the higher charge's minimum (x = 0) to the lower's (x = 1). A charge's relaxation energy is its energy at the other's structure above its own minimum. Its phonon energy is from the cell's curvature along Q about that minimum, and its Huang–Rhys factor counts the phonons in its relaxation. A barrier on the curves is the least classical energy at which the two states meet, with the carrier at its band's edge. Tunnelling or a crossing off the line can make a real activation energy far lower, and a repulsive centre's field adds to it. Marcus's is (released − λ)²/4λ, for the mean relaxation energy λ, where the two are within twofold. A capture is inverted if it releases more than the final charge's relaxation energy. Light's energies are vertical ones, between the level and that band's edge. They're given where they lie in the gap and both charges keep the carrier on the defect, and don't show that it glows. A width is at half height, for a Gaussian. It takes one vibration along the line for all those in the cell, and so is narrower than they would give wherever soft and stiff ones both take part. A cross-section is for direct capture by many phonons alone, into one final structure, and is the coefficient over √(3kT/m), with the density-of-states mass. It leaves out capture through excited or hydrogen-like states, other vibrations, Auger capture and light, so a real one can be far larger. The carrier is taken to be in its band, though many oxides trap holes by themselves. A host's atom between the sites, with an empty site beside it, has sometimes just swung aside by about 1 Å, with its bonds whole. A small v is a vacancy.", "notes_with_values_in_HSE06_unless_they_name_another_method": ["Some of these results are doubtful; see the notes after them."], "band_gap_eV": {"HSE06": 7.82, "DD-r²SCAN": 10.58, "HISS": 8.97, "r²SCAN": 6.61}, "level_above_valence_band_eV": {"HSE06": 6.25, "DD-r²SCAN": 7.93, "HISS": 7.02, "r²SCAN": 5.25}, "distance_between_the_minima_u½Å": {"HSE06": 6.48, "DD-r²SCAN": 6.67, "HISS": 6.71, "r²SCAN": 6.29}, "longest_move_of_an_atom_Å": {"HSE06": 0.63, "DD-r²SCAN": 0.65, "HISS": 0.65, "r²SCAN": 0.61}, "part_of_each_relaxation_energy_from_ions_beyond_the_cell_eV": 0.33, "states": [{"charge": 0, "net_spin_μB": 1, "structure_in_HSE06": "One C lies between the sites, with 1 O at 1.37 Å, 1 Si at 1.83 Å and 1 Ga at 1.89 Å. One Ga lies 0.79 Å from a 4-fold site of Si, with 2 O at 1.75 to 1.77 Å and 1 C at 1.89 Å. A 2-fold site of O is empty, 1.16 Å from the C and 1.66 Å from the Ga. Those two atoms are 1.89 Å apart.", "relaxation_energy_eV": {"HSE06": 1.6, "DD-r²SCAN": 1.72, "HISS": 1.72, "r²SCAN": 1.51}, "phonon_energy_meV": {"HSE06": 19, "DD-r²SCAN": 19, "HISS": 19, "r²SCAN": 19}, "Huang_Rhys_factor": {"HSE06": 70.0, "DD-r²SCAN": 74.0, "HISS": 75.0, "r²SCAN": 66.0}}, {"charge": -1, "net_spin_μB": 2, "structure_in_HSE06": "One C lies between the sites, with 1 O at 1.37 Å, 1 Si at 1.82 Å and 1 Ga at 1.95 Å. One Ga lies between the sites, with 2 O at 1.86 to 1.90 Å and 1 C at 1.95 Å. A 2-fold site of O is empty, 1.20 Å from the C and 1.50 Å from the Ga. A 4-fold site of Si is empty, 1.38 Å from the C and 1.00 Å from the Ga. The two empty sites are 1.61 Å apart. Those two atoms are 1.95 Å apart.", "relaxation_is_a_rough_one_from_an_extended_curve_in": "r²SCAN", "relaxation_energy_eV": {"HSE06": 1.84, "DD-r²SCAN": 2.09, "HISS": 2.05, "r²SCAN": 1.75}, "phonon_energy_meV": {"HSE06": 21, "DD-r²SCAN": 22, "HISS": 22, "r²SCAN": 21}, "Huang_Rhys_factor": {"HSE06": 74.0, "DD-r²SCAN": 82.0, "HISS": 82.0, "r²SCAN": 71.0}}], "electron_capture": {"reaction": "C_O–Ga_Si(0) + e⁻ → C_O–Ga_Si(-1)", "centre": "neutral", "energy_released_eV": {"HSE06": 1.57, "DD-r²SCAN": 2.65, "HISS": 1.95, "r²SCAN": 1.36}, "barrier_rests_on_an_extended_curve_in": "r²SCAN", "barrier_on_the_curves_eV": {"HSE06": 0.01, "DD-r²SCAN": 0.06, "HISS": 0.0, "r²SCAN": 0.03}, "Marcus's_barrier_eV": {"HSE06": 0.0, "DD-r²SCAN": 0.07, "HISS": 0.0, "r²SCAN": 0.01}, "emitted_light_eV": {"DD-r²SCAN": 0.55}, "absorbed_light_that_frees_the_carrier_eV": {"HSE06": 3.17, "DD-r²SCAN": 4.37, "HISS": 3.68, "r²SCAN": 2.87}, "direct_multiphonon_cross_section_at_300_K_cm²": {"HSE06": 3.4e-14, "DD-r²SCAN": 1.1e-14, "HISS": 5e-14, "r²SCAN": 1.9e-14}, "its_range_among_the_hybrids_in_decades": 0.7, "in_HSE06": {"coupling_eV_per_u½Å": 0.029, "coupling_taken_at": "C_O–Ga_Si(-1)", "Sommerfeld_factor_at_300_K": 1.0, "coefficient_at_300_K_cm³_per_s": 5.6e-07, "cross_section_cm²": {"150 K": 5.2e-14, "450 K": 2.5e-14}, "its_activation_energy_near_300_K_eV": -0.02}}, "hole_capture": {"reaction": "C_O–Ga_Si(-1) + h⁺ → C_O–Ga_Si(0)", "centre": "attractive", "energy_released_eV": {"HSE06": 6.25, "DD-r²SCAN": 7.93, "HISS": 7.02, "r²SCAN": 5.25}, "barrier_rests_on_an_extended_curve_in": "r²SCAN", "barrier_on_the_curves_eV": {"HSE06": "over 2.5", "DD-r²SCAN": "over 2.5", "HISS": "over 2.5", "r²SCAN": "over 2.5"}, "Marcus's_barrier_eV": {"HSE06": "over 2.5", "DD-r²SCAN": "over 2.5", "HISS": "over 2.5", "r²SCAN": 2.01}, "emitted_light_eV": {"HSE06": 4.65, "DD-r²SCAN": 6.21, "HISS": 5.3, "r²SCAN": 3.74}, "its_width_at_0_K_eV": {"HSE06": 0.56, "DD-r²SCAN": 0.57, "HISS": 0.57, "r²SCAN": 0.56}, "absorbed_light_that_frees_the_carrier_eV": {"DD-r²SCAN": 10.03}, "doubts_on_the_cross_section": "In HSE06 the capture releases over three times its relaxation energy, where one vibration gives far too little, and other routes usually take over. An attractive centre often captures much faster through its hydrogen-like states.", "direct_multiphonon_cross_section_at_300_K_cm²": {"HSE06": "under 1e-24", "DD-r²SCAN": "under 1e-24", "HISS": "under 1e-24", "r²SCAN": "under 1e-24"}, "in_HSE06": {"coupling_eV_per_u½Å": 0.023, "coupling_taken_at": "C_O–Ga_Si(0)", "Sommerfeld_factor_at_300_K": 63.0}}, "agreement_between_methods": {"the_level_lies": {"in the gap's upper half": "HSE06, DD-r²SCAN, HISS and r²SCAN"}, "the_lower_barrier_on_the_curves_is": {"the electron's": "HSE06, DD-r²SCAN, HISS and r²SCAN"}, "the_electron's_capture_is": {"not inverted": "HSE06, HISS and r²SCAN", "inverted": "DD-r²SCAN"}, "the_hole's_capture_is": {"inverted": "HSE06, DD-r²SCAN, HISS and r²SCAN"}, "range_of_λ_among_the_hybrids_as_percent_of_its_mean": 10}, "atoms_in_HSE06": {"orbital_that_takes_the_carrier": "By Löwdin's projections at x = 0.5 and one k-point, which can make like atoms differ, it has 62% on Ga1 (mostly p) and 8% on C1 (mostly p), and 1% on the half of the atoms that is furthest from the defect.", "bonds_and_near_distances_that_change_most_Å_from_0_to_-1": ["O3–Ga1 1.770 → 1.900", "O2–Ga1 1.755 → 1.857", "C1–Ga1 1.895 → 1.949", "Si4–O5 1.652 → 1.611", "Si3–O5 1.638 → 1.605", "Si2–O3 1.595 → 1.570"], "columns": "atom | place at x = 0, in Å from the defect's middle | move to x = 1, in Å | moments at x = 0 and 1, in μB | Bader charges likewise", "nearest_atoms": ["C1 | -0.09 -0.36 -0.81 | -0.02 -0.02 -0.05 | 0.62 0.70 | -0.53 -0.58", "Ga1 | 0.34 -0.27 1.04 | 0.14 0.34 -0.08 | 0.05 0.57 | 1.75 1.20", "O1 | 0.14 -1.66 -1.18 | -0.10 -0.04 -0.02 | 0.15 0.16 | -1.43 -1.44", "Si1 | -1.10 0.94 -1.61 | -0.05 -0.06 -0.03 | 0.09 0.12 | 3.26 3.24", "O2 | 2.07 -0.28 1.28 | 0.05 -0.51 -0.37 | 0.00 0.05 | -1.50 -1.55", "O3 | -0.72 -1.23 2.08 | 0.11 0.06 -0.19 | 0.01 0.06 | -1.50 -1.55", "O4 | -1.73 1.92 -0.48 | -0.14 -0.01 -0.11 | 0.01 0.02 | -1.68 -1.69", "O5 | -0.36 1.77 2.75 | 0.06 0.21 0.31 | 0.00 0.05 | -1.67 -1.70", "Si2 | -2.27 -1.01 2.38 | 0.16 0.01 -0.07 | 0.00 0.01 | 3.34 3.33", "Si3 | 0.22 3.20 2.20 | 0.04 0.04 0.04 | 0.00 0.05 | 3.34 3.35", "Si4 | -1.25 1.23 4.03 | -0.02 0.03 0.10 | 0.00 0.01 | 3.34 3.35", "O6 | 3.05 -0.13 3.66 | -0.18 0.12 -0.31 | 0.00 0.00 | -1.68 -1.69"]}, "curves_in_HSE06": {"columns": "x | Q in u½Å | the cell's energy in eV above its own minimum, of C_O–Ga_Si(0) | of C_O–Ga_Si(-1). Brackets mark a point that the curve leaves out, as one charge's electrons are changing their state there or before it, and a dash one that wasn't obtained.", "points": ["-0.97 | -6.32 | 2.606 | –", "-0.74 | -4.82 | 1.418 | –", "-0.52 | -3.36 | 0.633 | –", "-0.30 | -1.96 | 0.194 | (2.167)", "0.00 | 0.00 | 0.000 | 1.505", "0.17 | 1.08 | 0.045 | 1.131", "0.33 | 2.16 | 0.163 | 0.783", "0.50 | 3.24 | 0.341 | 0.475", "0.67 | 4.32 | 0.579 | 0.226", "0.83 | 5.40 | 0.884 | 0.060", "1.00 | 6.48 | 1.271 | 0.000", "1.26 | 8.16 | 2.057 | 0.159", "1.50 | 9.72 | 3.001 | 0.608", "1.75 | 11.36 | 4.220 | 1.399", "2.02 | 13.10 | 5.769 | 2.599"]}, "host_crystal": {"primitive_cell_Å": ["4.9192 0.0000 0.0000", "-2.4596 4.2602 0.0000", "0.0000 0.0000 5.4160"], "supercell_matrix": [[-2, 1, 0], [-2, -3, 0], [2, 1, 2]], "nearest_image_Å": 13, "means_over_directions_in_r²SCAN": {"optical_permittivity": 2.4, "static_permittivity": 4.5, "mean_longitudinal_optical_phonon_meV": 124}, "masses_of_one_band_and_valley_in_HSE06": {"electron": {"density_of_states": 0.49, "harmonic_mean": 0.49}, "hole": {"density_of_states": 4.2, "harmonic_mean": 3.0}}}, "notes_on_the_results": {"notes_with_values_in_HSE06_unless_they_name_another_method": ["In C_O–Ga_Si(0), C has left its site.", "This C_O–Ga_Si(-1) lies 2.04 eV above the lowest that was found at that charge, and so is metastable. The level between the two charges' lowest states is at 4.21 eV from the valence band's edge.", "In C_O–Ga_Si(-1), C has left its site.", "At the other charge's structure C_O–Ga_Si(-1) has a lower electronic state than the one whose values are given: by 1.04 eV in HSE06 (net spin 0 μB).", "In HSE06, DD-r²SCAN, HISS and r²SCAN an atom moves by over 0.6 Å, so one straight vibration describes the change only roughly.", "A level that involves a strongly relaxed state can depend on the cell. "]}, "run_times": ["HSE06 relaxation and search for lower electronic states in our DFT code, 4 runs (144 atoms): 20 to 28 s each on one H100.", "HSE06 in our DFT code: both charges' relaxations, the points of both curves, and the searches for lower electronic states (144 atoms): 171 s on one H100.", "HSE06 relaxation of the perfect supercell, and band edges in the primitive cell, in our DFT code (144 atoms): 15 s on one H200.", "HSE06 electron–phonon couplings with the band edges in our DFT code (144 atoms): 156 s on one H100.", "DD-r²SCAN in our DFT code: both charges' relaxations, the points of both curves, and the searches for lower electronic states (144 atoms): 275 s on one H100.", "DD-r²SCAN relaxation of the perfect supercell, and band edges in the primitive cell, in our DFT code (144 atoms): 14 s on one H200.", "HISS in our DFT code: both charges' relaxations, the points of both curves, and the searches for lower electronic states (144 atoms): 272 s on one H100.", "HISS relaxation of the perfect supercell, and band edges in the primitive cell, in our DFT code (144 atoms): 24 s on one H200.", "r²SCAN in our DFT code: both charges' relaxations, the points of both curves, and the searches for lower electronic states (144 atoms): 793 s on 32 vCPUs (AMD EPYC 9755).", "r²SCAN relaxation of the perfect supercell, and band edges in the primitive cell, in our DFT code (144 atoms): 10 s on 32 vCPUs (AMD EPYC)."]}